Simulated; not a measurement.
{"property": "capture of carriers at a defect's level", "host": "bixbyite In₂O₃", "formula": "In2O3", "space_group": "Ia-3", "defect": "Ge on a site of In next to Mg on a site of In", "symbol": "Ge_In–Mg_In", "level": "(+1/0)", "lies_on": "site 1 of In's 2 kinds (6 O at a mean 2.18 Å in the crystal) and site 2 of In's 2 kinds (6 O at a mean 2.19 Å in the crystal)", "series": ["Capture at the levels of Ge_In–Mg_In in bixbyite In₂O₃", "Capture at the (+1/0) level of Ge_In in bixbyite In₂O₃, alone and with a neighbouring defect", "Capture at the (+1/0) level of Mg_In in bixbyite In₂O₃, alone and with a neighbouring defect"], "method": "Every value is calculated by DFT, and not measured, in our plane-wave PAW DFT code. Each is under its method's name: the screened hybrid HSE06; DD-r²SCAN, which is r²SCAN with a share of 1/ε∞ = 0.232 of unscreened exact exchange; the middle-range hybrid HISS; or plain r²SCAN, whose gap is too narrow. The cell has 160 sites, on r²SCAN's lattice, with one mean-value k-point and smooth cutoffs centred on 510 eV (HSE06 and HISS) and 540 eV (DD-r²SCAN and r²SCAN). Each charge's start came from a search of many sites, shapes and spins in r²SCAN and HSE06, on an earlier build. HSE06 relaxed those starts. To find two states that a downhill path joins, one charge's structure is then given the other charge and relaxed. Each method relaxed both states at those spins, and followed each along the line through the minima, with closed shells kept unpolarised. Lower electronic states were searched for at both minima's structures, and not at the other points. The points take a looser SCF tolerance than the default, which moved a test's energy by under 0.2 meV. Where the carrier leaves its orbital on the defect, the difference of the two curves is extended as a straight line. Levels have Kumagai and Oba's correction (Phys. Rev. B 89, 195205), and count from that method's own band edges. The ions beyond the cell are added, as a second vibration that a point charge displaces, to the relaxation energies, Huang–Rhys factors, light, barriers and cross-sections. Cross-sections follow Alkauskas, Yan and Van de Walle (Phys. Rev. B 90, 075202), on each method's anharmonic curves. All take HSE06's electron–phonon coupling with the bands within 26 meV of the edge, uncorrected for the cell's charge, and a point charge's Sommerfeld factor at HSE06's harmonic mean mass. That analysis is by our own code. There is no spin–orbit coupling, dispersion term, vibrational entropy or narrowing of the gap by vibrations.", "lab_check": {"result": "This kind missed most of the marks that were set before it was compared with measurements. Only its levels passed. The figures are HSE06's, mostly for Si, Ge and GaN, and no gate oxide or silicon nitride was checked.", "levels": "Passed in HSE06 and DD-r²SCAN, and missed in the other two. 55 of 57 were found, and missed by 0.13 eV on average (10% of the gap), and by up to 0.67. DD-r²SCAN's missed by 0.13, HISS's by 0.18 and r²SCAN's by 0.28. Differences within a host missed by 0.14 eV, which is 90% of their mean size, though those over 0.2 eV had the right sign in 93% of pairs. The only three in oxides (Ga₂O₃ and ZnO) were all about 0.4 eV too shallow (34 to 71% of their depth). HSE06's gaps of GaN and AlN are 8% too narrow, and the other hybrids' 5 to 16% too wide. Oxides' gaps may be further off.", "relaxation_energies": "Missed. 20 were too large by 0.17 eV on average (53% of the measured mean), as an offset and not a factor, and the other hybrids' were larger still. In GaN about 0.07 eV of that comes from how the measured ones are defined. Changes within a host were good to 28%, and those over 0.1 eV had the right sign in 96% of pairs. Ten phonon energies were 37% too low, largely as they leave out the ions beyond the cell.", "light": "Missed. All 16 energies were too low, by 0.45 eV on average (17%; DD-r²SCAN's missed by 12% and HISS's by 11%) and by up to 1.3 in ZnO, though changes over 0.2 eV within a host all had the right sign. Ten widths in GaN were within 11% on average, but their order was unreliable.", "cross_sections": "Missed badly. 30 of 44 got a value. The 16 that release under three times their relaxation energy were off by a median factor of 10, and by up to 10⁵. The other 14 were off by a median factor of about 6,000, and by up to 10¹⁰ or more, nearly all too low, as were all 7 at attractive centres.", "barriers": "Missed. The cross-sections' own had a value for only 11, which missed by 0.02 eV on average, or as much as their size. Of the 16 classical barriers on the curves, 8 were under 0.1 eV, and the rest were 0.12 to 2.3 eV. So a high barrier or a small cross-section here doesn't show that the real capture is slow."}, "known_error": "A random sample, of 69 levels of 25 defects, was repeated in HSE06 in a cell about twice as large, at one k-point. In gaps over 2 eV the levels moved by 0.3% of the gap on average, the relaxation energies by 1.5% of their mean and the barriers by 5% of theirs. In narrower gaps those were 1.3%, 7% and 27%, the last mostly in a few cases. Cross-sections typically moved under twofold, but at worst by over 10⁵ (in Ge). By the later, fuller set of those repeats, about one in nine distances between the minima, and one in seven Huang–Rhys factors, moved by 10% or more. Searching 26 crossings in all coordinates changed their barriers by about 20% of their mean, and lowered 5 by over 0.1 eV. In a small cell, VASP's HSE06 repeated 172 sums of the two relaxation energies to 0.3% of their mean in the wider gaps, and to 0.5% in the narrower. In one more it ended in another electronic state, and was 55% higher. A barrier that rests on an extended curve is rough. Searching 61 defects again, with three times the random moves, found a lower state at 7 of their 183 stable charges (4%).", "definitions": "Q is the mass-weighted distance along the straight line from the higher charge's minimum (x = 0) to the lower's (x = 1). A charge's relaxation energy is its energy at the other's structure above its own minimum. Its phonon energy is from the cell's curvature along Q about that minimum, and its Huang–Rhys factor counts the phonons in its relaxation. A barrier on the curves is the least classical energy at which the two states meet, with the carrier at its band's edge. Tunnelling or a crossing off the line can make a real activation energy far lower, and a repulsive centre's field adds to it. Marcus's is (released − λ)²/4λ, for the mean relaxation energy λ, where the two are within twofold. A capture is inverted if it releases more than the final charge's relaxation energy. Light's energies are vertical ones, between the level and that band's edge. They're given where they lie in the gap and both charges keep the carrier on the defect, and don't show that it glows. A width is at half height, for a Gaussian. It takes one vibration along the line for all those in the cell, and so is narrower than they would give wherever soft and stiff ones both take part. A cross-section is for direct capture by many phonons alone, into one final structure, and is the coefficient over √(3kT/m), with the density-of-states mass. It leaves out capture through excited or hydrogen-like states, other vibrations, Auger capture and light, so a real one can be far larger. The carrier is taken to be in its band, though many oxides trap holes by themselves. A host's atom between the sites, with an empty site beside it, has sometimes just swung aside by about 1 Å, with its bonds whole. A small v is a vacancy.", "notes_with_values_in_HSE06_unless_they_name_another_method": ["In this host HSE06 traps a hole with no defect, about 0.12 eV from its band's edge. So a defect binds one only by as much as its level is deeper than that.", "Some of these results are doubtful; see the notes after them."], "band_gap_eV": {"HSE06": 2.6, "DD-r²SCAN": 3.52, "HISS": 3.55, "r²SCAN": 1.67}, "level_above_valence_band_eV": {"HSE06": 0.55, "DD-r²SCAN": 1.08, "HISS": 1.03, "r²SCAN": -0.02}, "distance_between_the_minima_u½Å": {"HSE06": 2.89, "DD-r²SCAN": 3.09, "HISS": 3.26, "r²SCAN": 1.96}, "longest_move_of_an_atom_Å": {"HSE06": 0.3, "DD-r²SCAN": 0.3, "HISS": 0.31, "r²SCAN": 0.18}, "part_of_each_relaxation_energy_from_ions_beyond_the_cell_eV": 0.22, "states": [{"charge": 1, "net_spin_μB": 1, "structure_in_HSE06": "One Ge lies on a 6-fold site of In, with 6 O at 1.91 to 1.98 Å. One Mg lies on a 6-fold site of In, with 6 O at 2.08 to 2.28 Å. Those two atoms are 3.20 Å apart.", "relaxation_is_a_rough_one_from_an_extended_curve_in": "HSE06, DD-r²SCAN and r²SCAN", "relaxation_energy_eV": {"HSE06": 0.86, "DD-r²SCAN": 1.08, "HISS": 1.19, "r²SCAN": 0.61}, "phonon_energy_meV": {"HSE06": 28, "DD-r²SCAN": 29, "HISS": 29, "r²SCAN": 22}, "Huang_Rhys_factor": {"HSE06": 26.0, "DD-r²SCAN": 33.0, "HISS": 36.0, "r²SCAN": 21.0}}, {"charge": 0, "net_spin_μB": 0, "structure_in_HSE06": "One Ge lies on a 6-fold site of In, with 6 O at 1.90 to 1.99 Å. One Mg lies on a 6-fold site of In, with 6 O at 2.07 to 2.40 Å. Those two atoms are 3.33 Å apart.", "relaxation_energy_eV": {"HSE06": 1.35, "DD-r²SCAN": 1.47, "HISS": 1.59, "r²SCAN": 0.81}, "phonon_energy_meV": {"HSE06": 38, "DD-r²SCAN": 37, "HISS": 37, "r²SCAN": 37}, "Huang_Rhys_factor": {"HSE06": 33.0, "DD-r²SCAN": 37.0, "HISS": 40.0, "r²SCAN": 19.0}}], "electron_capture": {"reaction": "Ge_In–Mg_In(+1) + e⁻ → Ge_In–Mg_In(0)", "centre": "attractive", "energy_released_eV": {"HSE06": 2.06, "DD-r²SCAN": 2.44, "HISS": 2.51, "r²SCAN": 1.69}, "barrier_on_the_curves_eV": {"HSE06": 0.08, "DD-r²SCAN": 0.16, "HISS": 0.14, "r²SCAN": 0.13}, "Marcus's_barrier_eV": {"HSE06": 0.2, "DD-r²SCAN": 0.26, "HISS": 0.23, "r²SCAN": 0.34}, "emitted_light_eV": {"HSE06": 0.7, "DD-r²SCAN": 0.97, "HISS": 0.92, "r²SCAN": 0.88}, "its_width_at_0_K_eV": {"HSE06": 0.55, "DD-r²SCAN": 0.55, "HISS": 0.56, "r²SCAN": 0.51}, "doubts_on_the_cross_section": "An attractive centre often captures much faster through its hydrogen-like states.", "direct_multiphonon_cross_section_at_300_K_cm²": {"HSE06": 9e-16, "DD-r²SCAN": 1.7e-16, "HISS": 2.6e-16, "r²SCAN": 3.6e-16}, "its_range_among_the_hybrids_in_decades": 0.7, "in_HSE06": {"coupling_eV_per_u½Å": 0.052, "coupling_taken_at": "Ge_In–Mg_In(+1)", "Sommerfeld_factor_at_300_K": 7.3, "coefficient_at_300_K_cm³_per_s": 2.3e-08, "cross_section_cm²": {"150 K": 6.1e-16, "450 K": 1.1e-15}, "its_activation_energy_near_300_K_eV": 0.02}}, "hole_capture": {"reaction": "Ge_In–Mg_In(0) + h⁺ → Ge_In–Mg_In(+1)", "centre": "neutral", "energy_released_eV": {"HSE06": 0.55, "DD-r²SCAN": 1.08, "HISS": 1.03, "r²SCAN": -0.02}, "barrier_rests_on_an_extended_curve_in": "HSE06, DD-r²SCAN, HISS and r²SCAN", "barrier_on_the_curves_eV": {"HSE06": 0.04, "DD-r²SCAN": 0.0, "HISS": 0.01, "r²SCAN": 0.17}, "Marcus's_barrier_eV": {"HSE06": 0.07, "DD-r²SCAN": 0.01, "HISS": 0.02, "r²SCAN": 0.19}, "absorbed_light_that_frees_the_carrier_eV": {"HSE06": 1.9, "DD-r²SCAN": 2.55, "HISS": 2.62, "r²SCAN": 0.79}, "direct_multiphonon_cross_section_at_300_K_cm²": {"HSE06": 1.6e-15, "DD-r²SCAN": 6.9e-15, "HISS": 3.9e-15, "r²SCAN": 3.1e-18}, "its_range_among_the_hybrids_in_decades": 0.6, "in_HSE06": {"coupling_eV_per_u½Å": 0.01, "coupling_taken_at": "Ge_In–Mg_In(+1)", "Sommerfeld_factor_at_300_K": 1.0, "coefficient_at_300_K_cm³_per_s": 8.2e-09, "cross_section_cm²": {"150 K": 1.7e-15, "450 K": 1.5e-15}, "its_activation_energy_near_300_K_eV": 0.0}}, "agreement_between_methods": {"the_level_lies": {"in the gap's lower half": "HSE06, DD-r²SCAN and HISS", "outside the gap": "r²SCAN"}, "the_lower_barrier_on_the_curves_is": {"neither, within 0.05 eV or both too high": "HSE06 and r²SCAN", "the hole's": "DD-r²SCAN and HISS"}, "the_electron's_capture_is": {"inverted": "HSE06, DD-r²SCAN, HISS and r²SCAN"}, "the_hole's_capture_is": {"not inverted": "HSE06, DD-r²SCAN, HISS and r²SCAN"}, "range_of_λ_among_the_hybrids_as_percent_of_its_mean": 23}, "atoms_in_HSE06": {"orbital_that_takes_the_carrier": "By Löwdin's projections at x = 0.5 and one k-point, which can make like atoms differ, it has 57% on O9 (mostly p), 12% on O7 (mostly p), 5% on O11 (mostly p) and 5% on O8 (mostly p), and 4% on the half of the atoms that is furthest from the defect.", "bonds_and_near_distances_that_change_most_Å_from_+1_to_0": ["In1–O9 2.592 → 2.189", "O9–In2 2.320 → 2.171", "O2–Mg1 2.148 → 2.289", "O1–Mg1 2.281 → 2.400", "In3–O9 2.290 → 2.181", "O11–In4 2.256 → 2.180"], "columns": "atom | place at x = 0, in Å from the defect's middle | move to x = 1, in Å | moments at x = 0 and 1, in μB | Bader charges likewise", "nearest_atoms": ["Ge1 | -1.02 0.02 1.23 | 0.01 0.00 -0.01 | 0.00 0.00 | 2.52 2.51", "Mg1 | 1.02 -0.02 -1.23 | 0.13 0.03 -0.08 | 0.00 0.00 | 1.76 1.76", "O1 | 0.21 1.26 0.47 | 0.00 0.01 0.02 | 0.00 0.00 | -1.36 -1.35", "O2 | -0.24 -1.25 0.00 | 0.00 0.01 0.01 | 0.00 0.00 | -1.37 -1.36", "O3 | -2.30 0.81 -0.03 | -0.01 -0.01 0.01 | 0.00 0.00 | -1.31 -1.31", "O4 | 0.21 -0.77 2.53 | 0.00 -0.01 0.01 | 0.00 0.00 | -1.31 -1.31", "O5 | -2.31 -1.24 2.04 | 0.00 -0.01 0.01 | 0.00 0.00 | -1.31 -1.31", "O6 | -1.84 1.29 2.51 | 0.00 -0.01 0.01 | 0.00 0.00 | -1.31 -1.31", "O7 | 2.64 -0.89 -0.25 | -0.02 -0.04 0.05 | 0.13 0.00 | -1.31 -1.38", "O8 | 0.03 1.41 -2.43 | -0.08 -0.02 0.02 | 0.03 0.00 | -1.35 -1.37", "O9 | 2.74 0.82 -2.14 | -0.06 0.15 -0.25 | 0.74 0.00 | -0.91 -1.37", "O10 | 0.37 -1.33 -2.79 | 0.02 -0.01 0.00 | 0.00 0.00 | -1.36 -1.37", "In1 | 1.42 2.24 -3.85 | 0.08 -0.07 0.08 | 0.01 0.00 | 1.95 1.97", "In2 | 4.08 -0.01 -3.84 | -0.06 0.03 0.03 | 0.00 0.00 | 1.97 1.97", "In3 | 4.10 2.58 -1.58 | -0.08 -0.06 -0.06 | 0.00 0.00 | 1.97 1.96", "O11 | 2.63 3.63 -2.83 | -0.01 0.12 -0.03 | 0.03 0.00 | -1.29 -1.31", "O12 | 0.37 3.77 -4.82 | 0.03 -0.04 0.03 | 0.00 0.00 | -1.32 -1.31", "In4 | 4.04 5.07 -3.83 | 0.00 0.01 0.01 | 0.00 0.00 | 1.98 1.98"]}, "curves_in_HSE06": {"columns": "x | Q in u½Å | the cell's energy in eV above its own minimum, of Ge_In–Mg_In(+1) | of Ge_In–Mg_In(0). Brackets mark a point that the curve leaves out, as one charge's electrons are changing their state there or before it, and a dash one that wasn't obtained.", "points": ["-1.72 | -4.98 | 2.610 | –", "-1.28 | -3.70 | 1.408 | (4.533)", "-0.85 | -2.46 | 0.609 | 3.324", "-0.44 | -1.26 | 0.156 | 2.165", "0.00 | 0.00 | 0.000 | 1.131", "0.25 | 0.72 | 0.047 | 0.666", "0.50 | 1.45 | 0.177 | 0.312", "0.75 | 2.17 | 0.363 | 0.083", "1.00 | 2.89 | (0.552) | 0.000", "1.33 | 3.85 | (0.752) | 0.171", "1.61 | 4.65 | – | 0.638", "1.87 | 5.40 | – | 1.447", "2.11 | 6.10 | – | 2.659"]}, "repeats": {"HSE06_in_80_sites_at_one_k_point": {"note": "A relaxation energy is a rough one, from an extended curve.", "level_above_valence_band_eV": 0.55, "distance_u½Å": 2.82, "relaxation_energies_eV": [1.0, 1.36], "barriers_eV": {"electron": 0.08, "hole": 0.06}}, "HSE06_in_320_sites_at_one_k_point": {"note": "A relaxation energy is a rough one, from an extended curve.", "level_above_valence_band_eV": 0.54, "distance_u½Å": 3.0, "relaxation_energies_eV": [0.84, 1.37], "barriers_eV": {"electron": 0.08, "hole": 0.04}, "cross_sections_at_300_K_cm²": {"electron": 9.2e-16, "hole": 8.6e-16}}}, "host_crystal": {"primitive_cell_Å": ["5.0785 5.0785 5.0785", "5.0785 -5.0785 -5.0785", "-5.0785 5.0785 -5.0785"], "supercell_matrix": [[-1, 1, 0], [-1, -1, -2], [-1, -2, -1]], "nearest_image_Å": 14.4, "means_over_directions_in_r²SCAN": {"optical_permittivity": 4.31, "static_permittivity": 10.5, "mean_longitudinal_optical_phonon_meV": 70}, "masses_of_one_band_and_valley_in_HSE06": {"electron": {"density_of_states": 0.22, "harmonic_mean": 0.22}, "hole": {"density_of_states": 5.0, "harmonic_mean": 4.4}}}, "notes_on_the_results": {"notes_with_values_in_HSE06_unless_they_name_another_method": ["The search for starts, in HSE06 or r²SCAN, met a state a little under its own lowest Ge_In–Mg_In(+1), at this charge or another, in which the host had rearranged further or another defect had formed. That state wasn't taken as a start.", "In HISS the carrier changes its orbital on the defect between the minima. The curves keep to one orbital, so barriers beyond that change are less sure.", "In r²SCAN the level lies outside the gap, so one of the two charges would give up its carrier to a band."]}, "run_times": ["HSE06 relaxation and search for lower electronic states in our DFT code, 3 runs (160 atoms): 27 to 38 s each on one H100.", "HSE06 in our DFT code: both charges' relaxations, the points of both curves, and the searches for lower electronic states, 3 runs (80 to 320 atoms): 98 to 727 s each on one H100.", "HSE06 relaxation of the perfect supercell, and band edges in the primitive cell, in our DFT code, 2 runs (80 to 160 atoms): 11 to 18 s each on one H200.", "HSE06 electron–phonon couplings with the band edges in our DFT code, 2 runs (160 to 320 atoms): 236 to 1,092 s each on one H100.", "DD-r²SCAN in our DFT code: both charges' relaxations, the points of both curves, and the searches for lower electronic states (160 atoms): 306 s on one H100.", "DD-r²SCAN relaxation of the perfect supercell, and band edges in the primitive cell, in our DFT code (160 atoms): 17 s on one H100.", "HISS in our DFT code: both charges' relaxations, the points of both curves, and the searches for lower electronic states (160 atoms): 324 s on one H100.", "HISS relaxation of the perfect supercell, and band edges in the primitive cell, in our DFT code (160 atoms): 38 s on one H200.", "r²SCAN in our DFT code: both charges' relaxations, the points of both curves, and the searches for lower electronic states (160 atoms): 1,273 s on 32 vCPUs (AMD EPYC 9755).", "r²SCAN relaxation of the perfect supercell, and band edges in the primitive cell, in our DFT code (160 atoms): 28 s on 32 vCPUs (AMD EPYC).", "HSE06 relaxation of the perfect supercell, and band edges in the primitive cell, in our DFT code (320 atoms): 21 s on one H100."]}